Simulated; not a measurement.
{"formula": "Tl2SrUF8", "space_group": "Pmmm", "property": "Bader charges", "method": {"name": "r²SCAN+U (U = 1 eV on uranium), with Bader's analysis of the density", "program": "our DFT code", "known_error": "In our tests on over 100 crystals, our DFT code's and VASP's mean charges of an element differed by 0.01 e in the median, and by about 0.3 e at most, in perchlorates, where our DFT code's match a calculation with all the electrons."}, "notes": ["Sites are numbered by element in the order of the structure's list, and are given only where an element's atoms differ by 0.05 e or more.", "A Bader charge is not an oxidation state: in a salt it's usually smaller, and in an alloy it also counts how the atoms share the space.", "Our own script averages the atoms' charges, and gives any maximum of the density on a bond between two like atoms of a non-metal or metalloid to those atoms.", "The values leave out spin–orbit coupling.", "The remaining notes are on the crystal's structure and ground state.", "The ground state's moments on uranium are the spins alone, without the orbital moments that spin–orbit coupling brings. The real moments on uranium, and their order, may be quite different, or they may vanish.", "In our tests on UO₂, CeO₂ and CeF₃, the gap in r²SCAN+U was about 1 to 3 eV too narrow (against the measured gaps in Chen and Kaltsoyannis, J. Phys. Chem. C 126, 11426, 2022; Lukens et al., Chemical Science, 2023; and Itoh et al., Journal of Luminescence, 2009).", "With spin–orbit coupling a gap in r²SCAN+U is usually too narrow, so it needn't be nearer the real one than the gap without.", "r²SCAN+U can choose the wrong magnetic order, or give one to a crystal that really has none."], "caution": "The crystal's structure or ground state is in some doubt; see the notes after the results.", "values": {"mean_charges_e": {"Tl": 0.88, "Sr": 1.74, "U": 2.89, "F": -0.8}, "charges_of_unlike_sites_e": {"F1": -0.84, "F2": -0.79, "F3": -0.78}, "mean_basin_volumes_Å3": {"Tl": 29.3, "Sr": 17.1, "U": 16.3, "F": 15.2}}, "structure": {"cell": {"a": 4.049, "b": 6.616, "c": 8.106}, "sites": [["Tl", "2q", 0, 0, 0.2374], ["Sr", "1f", 0.5, 0.5, 0], ["U", "1h", 0.5, 0.5, 0.5], ["F", "2m", 0, 0.2811, 0], ["F", "2n", 0, 0.3139, 0.5], ["F", "4v", 0.5, 0.3004, 0.2782]], "relaxed_in": "r²SCAN+U (U = 1 eV on uranium)", "starting_structure": "a calculated one from the Alexandria database"}, "ground_state": {"method": "r²SCAN+U", "program": "our DFT code", "energy_above_hull_meV_per_atom": 32, "magnetic_order": "antiferromagnetic", "kind_of_order_is_decided_in_this_method": false}, "notes_on_the_results": {"notes": ["The remaining notes are on the crystal's structure and ground state.", "The magnetic order is undecided, since the lowest states are too close to rank with confidence.", "The gap depends on the order: in r²SCAN+U and on the same k-points, another state, with a net moment of 2.0 μB per formula unit, has a gap that is 0.19 eV narrower."]}, "run_times": {"this_property": ["Our DFT code, r²SCAN+U single point with Bader charges (24 atoms, 96 k-points, spin-polarised): 49 s on 16 vCPUs (Intel Xeon)."]}}